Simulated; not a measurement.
{"formula": "BiHfNbO6", "space_group": "P4_2nm", "property": "orbital make-up of the electronic states", "method": {"name": "r²SCAN, with Löwdin's projections of the states", "program": "our DFT code", "known_error": "In our tests on 61 crystals, our DFT code and VASP agreed within 0.05 eV on a centre and 1 point on a share nine times in ten, but another choice of orbitals often changes a share by 10 to 60% of itself, and typically moves a centre by 0.1 eV, or by 0.3 for an early metal's d and 0.7 for a metal's p."}, "notes": ["Our DFT code projects the states on free atoms' orbitals, made orthogonal by Löwdin's method, and our own script averages over energy, so counts and shares are approximate.", "A shell's centre is the mean energy of the middle 80% of its filled states, over all its element's atoms, and its marks are the means around their 10% and 90% points. Its count includes its share of the bonds, so a formally empty shell has one too.", "What a shell has below the lowest energy that is counted, as in the 2s bands of N, O and F, is left out, so its count can be short.", "Energies are from the valence-band top, and states are counted down to −12 eV, or −17 for Bi 6s. A shell may have gaps between its marks, so its centre is a mean and needn't be a level. Weight in a distant band can pull a mark far out, and the centre too.", "The shares of the highest filled and the lowest empty state are means over any states that are degenerate with them. Those within 0.3 eV can differ, since a flatter band nearby can outweigh that state.", "The rest of the states lies in shells that aren't named, such as most elements' outer s, or in no orbital, as between the atoms. Most metals' empty p shells aren't projected on, so their neighbours' counts and shares take in part of that weight.", "These states are calculated without spin–orbit coupling, which would split Bi 6p and Hf 5d.", "The remaining notes are on the crystal's structure and ground state.", "With spin–orbit coupling a gap in r²SCAN is usually too narrow, so it needn't be nearer the real one than the gap without."], "structure": {"cell": {"a": 4.957, "c": 9.88}, "sites": [["Bi", "2a", 0, 0, 0], ["Hf", "2a", 0, 0, 0.3297], ["Nb", "2a", 0, 0, 0.6647], ["O", "4c", 0.1744, 0.1744, 0.5005], ["O", "4c", 0.2033, 0.2033, 0.8012], ["O", "4c", 0.2127, 0.2127, 0.1791]], "relaxed_in": "r²SCAN", "starting_structure": "a calculated one from the Alexandria database"}, "values": {"filled_shells": {"Bi 6s": {"electrons_per_atom": 1.8, "centre_eV": -7.92, "lower_mark_eV": -9.9, "upper_mark_eV": -0.5}, "Bi 6p": {"electrons_per_atom": 1.2, "centre_eV": -4.5, "lower_mark_eV": -5.9, "upper_mark_eV": -2.3}, "Hf 5d": {"electrons_per_atom": 1.6, "centre_eV": -4.05, "lower_mark_eV": -5.8, "upper_mark_eV": -2.1}, "Nb 4d": {"electrons_per_atom": 2.5, "centre_eV": -4.46, "lower_mark_eV": -5.8, "upper_mark_eV": -2.2}, "O 2p": {"electrons_per_atom": 4.9, "centre_eV": -3.15, "lower_mark_eV": -5.3, "upper_mark_eV": -1.4}}, "shares_within_0.3_eV_of_the_valence_band_top_percent": {"O 2p": 70, "Bi 6s": 18, "Nb 4d": 5, "Hf 5d": 2, "Bi 6p": 1, "the rest": 4}, "shares_within_0.3_eV_of_the_conduction_band_bottom_percent": {"Nb 4d": 63, "O 2p": 13, "Hf 5d": 12, "Bi 6p": 7, "the rest": 4}, "shares_of_the_highest_filled_state_percent": {"O 2p": 74, "Bi 6s": 18, "Nb 4d": 3, "Hf 5d": 1, "the rest": 4}, "shares_of_the_lowest_empty_state_percent": {"Nb 4d": 62, "Hf 5d": 26, "O 2p": 10, "the rest": 2}}, "ground_state": {"method": "r²SCAN", "program": "our DFT code", "energy_above_hull_meV_per_atom": 93, "magnetic_order": "none"}, "notes_on_the_results": {"notes": ["The remaining notes are on the crystal's structure and ground state.", "Without spin–orbit coupling, a wide gap in r²SCAN of an oxide of Bi is typically within about 10% of the measured edge of absorption."]}, "run_times": {"this_property": ["Our DFT code, r²SCAN single point with density of states (18 atoms, 75 k-points, 726-point k-mesh for the density of states): 24 s on 16 vCPUs (AMD EPYC)."]}}